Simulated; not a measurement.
{"formula": "La5Zn4Sn", "space_group": "P4/mmm", "property": "plasma frequency and Fermi velocity", "method": {"name": "r²SCAN", "program": "The DFT code and BoltzTraP2 26.3.1", "known_error": "In our tests on 28 metals, its plasma frequencies missed the measured ones by 13% in the median and were mostly too high, most of all in the magnets Fe and FeSn, at 1.7 and 2.6 times the measured."}, "notes": ["BoltzTraP2 interpolated the bands from 546 irreducible k-points. The sums over the Fermi surface are at 300 K, without spin–orbit coupling. The plasma frequency is Drude's, unscreened. All electrons are taken to have one mean free path λ, which isn't calculated. Correlations that make electrons heavier are left out.", "These are the figures of the magnetic order that is given, and can change much with that order."], "caution": "The crystal's structure or ground state is in some doubt; see the notes after the results.", "values": {"plasma_frequency_eV": 3.31, "rms_fermi_velocity_1e5_m_per_s": 3.92, "resistivity_times_mean_free_path_1e-16_ohm_m2": 21.2, "lowest_plasma_frequency_eV": 2.6, "highest_plasma_frequency_eV": 3.61, "resistivity_times_mean_free_path_along_best_axis_1e-16_ohm_m2": 17.9, "resistivity_times_mean_free_path_along_worst_axis_1e-16_ohm_m2": 33.4, "spin_polarisation_of_current_percent": 1}, "structure": {"cell": {"a": 3.761, "c": 19.315}, "sites": [["La", "1a", 0, 0, 0], ["La", "2g", 0, 0, 0.1937], ["La", "2g", 0, 0, 0.3884], ["Zn", "2h", 0.5, 0.5, 0.0985], ["Zn", "2h", 0.5, 0.5, 0.2868], ["Sn", "1d", 0.5, 0.5, 0.5]], "relaxed_in": "r²SCAN", "starting_structure": "a calculated one from the Alexandria database"}, "ground_state": {"method": "r²SCAN", "program": "dft", "energy_above_hull_meV_per_atom": 54, "magnetic_order": "ferrimagnetic", "kind_of_order_is_decided_in_this_method": false}, "notes_on_the_results": {"notes": ["The plasma frequency is 3.61 eV in the ab plane and 2.60 along c, with a root mean square of 3.31.", "The resistivity times λ is 17.9 × 10⁻¹⁶ Ω m² in the ab plane and 33.4 along c, with a harmonic mean of 21.2.", "The mean plasma frequency is 2.33 eV for the spin of the positive moments and 2.35 eV for the spin of the negative moments, which add in squares. In these sums the two spins have 0.36 and 0.39 states per eV and atom, with root-mean-square velocities of 3.96 and 3.87 × 10⁵ m/s. With one relaxation time, the current's spin polarisation is 1%, in favour of the spin of the negative moments.", "The remaining notes are on the crystal's structure and ground state.", "The magnetic order is undecided, since the lowest states are too close to rank with confidence. DFT often gives a metal weak moments that the real one lacks, so this one's may not be real."]}, "run_times": {"this_property": ["r²SCAN single point with band energies, 7 runs (10 atoms, 507 k-points, spin-polarised): from 20 s (bands at 44 k-points) to 74 s (bands at 320 k-points) on 16 vCPUs, summing to 5.6 min.", "BoltzTraP2, band interpolation and Boltzmann transport, 4 runs (10 atoms): from 7 s (19 bands, 44 irreducible k-points) to 14 s (20 bands, 546 irreducible k-points) on 4 vCPUs (AMD EPYC), summing to 41 s.", "Together these used 92 vCPU-minutes."]}}